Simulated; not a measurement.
{"formula": "La2NiPd4As3", "space_group": "P-4m2", "property": "magnetic moments under pressure", "method": {"name": "r²SCAN, from cells of slightly less and more volume with the shape and atoms relaxed, at 0 K", "program": "dft", "known_error": "In our tests of r²SCAN on three strongly magnetic metals, the net moment's fall with pressure was within 12% of the measured one in two of them, but three times too small in YFe₂, and in 29 crystals whose d ln m/d ln V was 1 or more, another meta-GGA found no magnetic order in half, and typically differed by a factor of two in the rest."}, "notes": ["The remaining notes are on the crystal's structure and ground state.", "r²SCAN can give a metal moments that are too large, or that the real one lacks, and can choose the wrong order."], "caution": "Some of these results are doubtful; see the notes after them.", "values": {"log_moment_slope_with_log_volume": 2.86, "hydrostatic_bulk_modulus_GPa": 118}, "structure": {"cell": {"a": 4.367, "c": 9.99}, "sites": [["La", "2g", 0, 0.5, 0.2484], ["Ni", "1a", 0, 0, 0], ["Pd", "1c", 0.5, 0.5, 0.5], ["Pd", "1d", 0, 0, 0.5], ["Pd", "2g", 0, 0.5, 0.8834], ["As", "1b", 0.5, 0.5, 0], ["As", "2g", 0, 0.5, 0.6362]], "relaxed_in": "r²SCAN", "starting_structure": "a calculated one from the Alexandria database"}, "ground_state": {"method": "r²SCAN", "program": "dft", "energy_above_hull_meV_per_atom": 86, "magnetic_order": "antiferromagnetic", "kind_of_order_is_decided_in_this_method": false}, "notes_on_the_results": {"notes": ["With 2% less and more volume (steps of 0.02 in ln V), and the shape and atoms relaxed, in the same magnetic order, the pressure changes by +2.48 and −2.25 GPa, which is a bulk modulus of 118 GPa. Each 1% of volume changes a by 0.38% and c by 0.23%.", "The integral of the spin density's size, which is 0.10 μB per atom, changes by −6.00% when squeezed and by +5.42% when stretched, so d ln m/d ln V is 2.86.", "Its elastic constants didn't settle whether the structure is mechanically stable, and these results are for it with its symmetry kept.", "The remaining notes are on the crystal's structure and ground state.", "The magnetic order is undecided, since the lowest states are too close to rank with confidence."]}, "run_times": {"this_property": ["r²SCAN relaxation in a fixed cell, 5 runs (20 atoms, 256 k-points, spin-polarised): from 60 s (1 step) to 3.1 min (4 steps) on 16 vCPUs (Intel Xeon), summing to 10 min."]}}